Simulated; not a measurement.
{"formula": "CaCu2O3", "space_group": "Pmmn", "property": "core-level shift in X-ray photoemission", "of": {"line": "O 1s", "reference": "IrO₂, in space group 136"}, "method": {"name": "r²SCAN without spin–orbit coupling, with a core electron taken out of one atom in a supercell of 96 atoms, and the valence electrons relaxed (ΔSCF). Our own script subtracts the reference crystal's result", "program": "VASP 6.6.1, with our DFT code and pydefect 0.10.1 for a charged supercell's images", "known_error": "Our only tests on magnets were ten lines of Fe, Co, Ni, NiO, Co₃Sn₂S₂, CuBi₂O₄ and VN (to which r²SCAN gives moments), of which divalent Cu's lay 1.5 eV below the measured one, and the others from 0.7 below to 0.4 above, while in ionic oxides without moments most lines were about 1 eV too high."}, "notes": ["The spins were started in the crystal's antiferromagnetic order. The reference, IrO₂, is calculated with no moments allowed, so any shift includes what the moments themselves do.", "The hole leaves the supercell charged. The screening part includes a correction of +0.29 eV for its periodic images, with the electrons' permittivity of 3.9 to 13.4 that our DFT code gives in PBEsol+U.", "Counted from the valence band's top, as the known error's measurements of such crystals are too, a shift tells as much of that top as of the atom's charge. Counted from the Fermi level, as most spectra are, the line would lie higher by up to that top's real distance from the conduction band. The top is r²SCAN's, whose error differs between kinds of state, so a small shift between two crystals with unlike tops may be the functional's.", "The sites of O are numbered as the structure lists them, and a value without a site is the mean over its atoms.", "A positive shift is a higher binding energy than the reference's. The initial-state part is from the level's depth in the ground state, and the screening part is positive where the hole is screened less well than in the reference. Satellites, vibrations and surfaces are left out.", "The level's depth is from the crystal's own cell, and the screening part from two runs of the supercell with the same settings, with the hole and without. There the hole's atom is a species of its own, and the others may have softer PAW files.", "The reference was calculated at its measured structure.", "The remaining notes are on the crystal's structure and ground state.", "r²SCAN can choose the wrong magnetic order, or give one to a crystal that really has none."], "caution": "The crystal's structure or ground state is in some doubt; see the notes after the results.", "structure": {"origin_choice": 2, "cell": {"a": 4.046, "b": 10.249, "c": 3.524}, "sites": [["Ca", "2a", 0.25, 0.25, 0.1164], ["Cu", "4e", 0.25, 0.5846, 0.377], ["O", "2b", 0.25, 0.75, 0.1526], ["O", "4e", 0.25, 0.0844, 0.5908]], "relaxed_in": "r²SCAN", "starting_structure": "a calculated one from the Materials Project"}, "values": {"binding_energy_from_the_valence_band_top_eV": 528.78, "binding_energy_shift_eV": -1.22, "initial_state_part_eV": -2.01, "screening_part_eV": 0.79, "binding_energy_from_the_valence_band_top_by_site_eV": {"O1": 528.72, "O2": 528.81}, "binding_energy_shift_by_site_eV": {"O1": -1.28, "O2": -1.19}, "initial_state_part_by_site_eV": {"O1": -2.3, "O2": -1.86}, "screening_part_by_site_eV": {"O1": 1.02, "O2": 0.67}, "counted_from": "the valence band's top", "reference_counted_from": "the Fermi level"}, "ground_state": {"method": "r²SCAN", "program": "our DFT code", "energy_above_hull_meV_per_atom": 36, "magnetic_order": "antiferromagnetic"}, "notes_on_the_results": {"notes": ["The remaining notes are on the crystal's structure and ground state.", "An estimate puts this formula's other structure higher. It rests on a stored DFT result in VASP's r²SCAN, shifted by a fit to the scale of our DFT code's r²SCAN. Only the shift depends on a structure that a learned potential relaxed.", "Without a U, the gap in r²SCAN of a compound with moments on an open d shell can be several times too narrow."]}, "run_times": {"this_property": ["Our DFT code, PBEsol+U DFPT permittivity and Born charges with their ground state (24 atoms, 112 k-points, further k-points of its own for the field's response, spin-polarised): 2.7 min on 16 vCPUs (AMD EPYC).", "pydefect, image-charge correction: 2 s on 4 vCPUs (AMD EPYC).", "Its runs, timed or not, include those on its reference."]}}